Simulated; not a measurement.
{"formula": "Na3B5O9·H2O", "space_group": "Pca2_1", "property": "relaxed structure and formation energy", "method": {"name": "r²SCAN", "program": "dft", "known_error": "On oxides and halides in our tests, it missed measured formation enthalpies by 0.07 eV per atom and volumes by 1% on average. Its competing phases and elements may have used any of our builds. Put on one zero, their energies agreed within 0.13 meV per atom in nine of ten, but about one magnetic run in fifty ended in another state."}, "notes": ["A learned potential took the relaxation's first steps, and DFT finished it. No distortion of lower symmetry was looked for, except any that an order of spins or orbitals brings, so the crystal may be unstable against one.", "The hull is built from a list of measured and predicted phases of these elements, in the same method. Most of those were relaxed by a learned potential and then loosely by DFT, which in a few left the potential's cell as it was.", "A label such as Na1 counts that element's sites, in the structure's order.", "The formation energy is relative to bcc Na, H₂ molecules, α-rhombohedral B and O₂ molecules.", "Our list of phases has no other structure of this formula, so none was compared.", "The gap in r²SCAN is typically 20 to 30% too narrow, by our tests."], "values": {"formation_energy_eV_per_atom": -2.308, "energy_above_hull_meV_per_atom": 0, "cohesive_energy_eV_per_atom": 5.67, "band_gap_eV": 5.38, "gap_is_direct": true, "least_direct_gap_eV": 5.38, "density_g_per_cm3": 2.52, "volume_Å3_per_atom": 9.38, "magnetic_order": "none", "dimensions_of_bonding": 3, "is_polar": true, "nearest_neighbours_Å": {"H–O": 0.98, "B–O": 1.36, "Na–O": 2.26}, "neighbours": {"Na1": "7 O (5 at 2.26 to 2.53 and 2 at 3.09 to 3.18 Å) [2 more O at 3.48 to 3.57 Å]", "Na2": "6 O at 2.35 to 2.59 Å [1 more O at 3.07 Å]", "Na3": "8 O (6 at 2.32 to 2.53 and 2 at 2.91 to 3.01 Å) [1 more O at 3.26 Å]", "H1": "1 O at 1.00 Å, facing 1 O at 1.64 Å (O–H···O 172°)", "H2": "1 O at 0.98 Å, facing 1 O at 1.77 Å (O–H···O 172°)", "B1, B3 and B5": "4 O at 1.44 to 1.51 Å", "B2 and B4": "3 O at 1.36 to 1.37 Å", "O1": "2 B at 1.36 and 1.49 Å (123° apart) and 3 Na (1 at 2.43, 1 at 3.18 and 1 at 3.26 Å)", "O2, O3, O4, O9 and O10": "2 B at 1.37 to 1.50 Å (121 to 126° apart) and 2 Na at 2.32 to 2.50 Å", "O5": "2 B at 1.37 and 1.49 Å (125° apart) and 2 Na at 2.26 and 2.55 Å", "O6 and O7": "2 B at 1.37 to 1.51 Å (122 to 128° apart) and 1 Na at 2.53 Å", "O8": "2 H at 0.98 and 1.00 Å (105° apart) and 5 Na (2 at 2.53 to 2.59 and 3 at 2.91 to 3.09 Å, the nearest two 103° apart)"}, "shortest_distances_of_other_pairs_Å": {"Na–B": 2.86, "Na–Na": 3.35}, "lowest_mixture_of_other_formulas": [{"formula": "Na8B12O20(OH)4", "space_group": "P2_1/c", "share_of_atoms": 0.533, "formation_energy_eV_per_atom": -2.335, "structure_is_from": "the Materials Project"}, {"formula": "Na10B18O29(OH)6", "space_group": "P1", "share_of_atoms": 0.383, "formation_energy_eV_per_atom": -2.34, "structure_is_from": "the Materials Project"}, {"formula": "NaB3O3(OH)4", "space_group": "C2/c", "share_of_atoms": 0.083, "formation_energy_eV_per_atom": -1.969, "structure_is_from": "the Materials Project"}], "energy_above_that_mixture_meV_per_atom": -2}, "structure": {"cell": {"a": 11.214, "b": 6.035, "c": 11.093}, "sites": [["Na", "4a", 0.0719, 0.0251, 0], ["Na", "4a", 0.1381, 0.4151, 0.4932], ["Na", "4a", 0.2435, 0.1502, 0.2502], ["H", "4a", 0.1824, 0.9053, 0.4262], ["H", "4a", 0.1814, 0.9157, 0.5682], ["B", "4a", 0.0405, 0.8288, 0.24], ["B", "4a", 0.0403, 0.7756, 0.7511], ["B", "4a", 0.0875, 0.4338, 0.8705], ["B", "4a", 0.1044, 0.5381, 0.0916], ["B", "4a", 0.2475, 0.6363, 0.2558], ["O", "4a", 0.0062, 0.6162, 0.8312], ["O", "4a", 0.0326, 0.7137, 0.1207], ["O", "4a", 0.0425, 0.0721, 0.2131], ["O", "4a", 0.0623, 0.2207, 0.8129], ["O", "4a", 0.0659, 0.3995, 0.0017], ["O", "4a", 0.1526, 0.7768, 0.2996], ["O", "4a", 0.1548, 0.7844, 0.7081], ["O", "4a", 0.203, 0.0026, 0.4964], ["O", "4a", 0.2094, 0.4976, 0.1502], ["O", "4a", 0.2112, 0.4957, 0.8522]], "relaxed_in": "r²SCAN", "before_relaxation": {"source": "a calculated one from the Materials Project", "space_group": "Pca2_1", "cell": {"a": 11.339, "b": 6.099, "c": 11.23}, "sites": [["Na", "4a", 0.0659, 0.0251, 0], ["Na", "4a", 0.1387, 0.4186, 0.494], ["Na", "4a", 0.2438, 0.1515, 0.2492], ["H", "4a", 0.1802, 0.915, 0.4216], ["H", "4a", 0.184, 0.913, 0.5644], ["B", "4a", 0.0399, 0.8273, 0.2411], ["B", "4a", 0.042, 0.7771, 0.7525], ["B", "4a", 0.0884, 0.4362, 0.8713], ["B", "4a", 0.1047, 0.5387, 0.0927], ["B", "4a", 0.2472, 0.6373, 0.2567], ["O", "4a", 0.008, 0.6194, 0.8331], ["O", "4a", 0.0325, 0.7128, 0.1224], ["O", "4a", 0.0409, 0.0703, 0.2151], ["O", "4a", 0.0621, 0.224, 0.8139], ["O", "4a", 0.0674, 0.4019, 0.002], ["O", "4a", 0.1522, 0.7777, 0.3003], ["O", "4a", 0.1554, 0.7842, 0.7083], ["O", "4a", 0.2004, 0.007, 0.4943], ["O", "4a", 0.2089, 0.499, 0.1515], ["O", "4a", 0.2118, 0.4967, 0.8522]]}}, "notes_on_the_results": {"notes": ["Through its 7 O, Na1 shares a face with 1 Na, edges with 2 Na and 2 B, and corners with 6 Na and 6 B. Through its 6 O, Na2 shares a face with 1 Na, edges with 2 Na and 2 B, and corners with 2 Na (Na–O–Na 103 to 118°) and 6 B. Through its 8 O, Na3 shares edges with 4 Na and 4 B, and corners with 4 Na and 4 B. Through its 3 to 4 O, each B shares edges with 0 to 3 Na, and corners with 2 to 5 Na and 3 to 4 B (B–O–B 121 to 128°).", "The relaxed crystal is itself among the listed phases, one from the Materials Project, and the Materials Project or the COD lists a sample in its space group.", "No moments survive from a start with parallel spins.", "The band gap is direct, at Γ."]}, "run_times": {"relaxation_and_ground_state": ["The learned potential PET-MAD, first guess at the structure, which DFT may not use (80 atoms): 33 s on 4 vCPUs (AMD EPYC).", "r²SCAN single point, 2 runs (80 atoms): 23 s (12 k-points, spin-polarised) and 29 s (54 k-points) on 16 vCPUs (AMD EPYC).", "r²SCAN relaxation (80 atoms, 12 k-points, 8 steps): 33 s on 16 vCPUs (AMD EPYC).", "r²SCAN single point with band energies, 2 runs (80 atoms, 12 k-points): 16 s (bands at 4 k-points) and 39 s (bands at 47 k-points) on 16 vCPUs (AMD EPYC).", "Together these used 40 vCPU-minutes."]}}